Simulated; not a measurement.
{"formula": "BaGe2", "space_group": "Pnma", "property": "self-trapping of a carrier as a small polaron", "of": {"carrier": "hole"}, "method": {"name": "r²SCAN supercell at one k-point, searched from several distortions in PBEsol, with the carrier's self-interaction avoided by taking its energy from an orbital of the distorted, neutral cell and its forces from a run with a twentieth of it", "program": "VASP 6.6.1, with our DFT code for the permittivities", "known_error": "In 34 cases in oxides and halides, of which only three were free holes, it agreed with measurement on whether a carrier traps itself."}, "notes": ["Only a few of the crystal's bonds and sites were distorted, so a trap elsewhere isn't ruled out."], "values": {"trapping_energy_eV": 0.0}, "structure": {"cell": {"a": 9.181, "b": 6.844, "c": 11.704}, "sites": [["Ba", "4c", 0.0137, 0.25, 0.1918], ["Ba", "4c", 0.3457, 0.25, 0.9057], ["Ge", "4c", 0.1955, 0.25, 0.4608], ["Ge", "4c", 0.422, 0.25, 0.5908], ["Ge", "8d", 0.1933, 0.0647, 0.6482]], "relaxed_in": "r²SCAN", "starting_structure": "a calculated one from the Materials Project"}, "ground_state": {"method": "r²SCAN", "program": "our DFT code", "energy_above_hull_meV_per_atom": 0, "magnetic_order": "none"}, "notes_on_the_results": {"notes": ["The supercell has 48 atoms, and its images lie 11.5 Å apart. In that cell, at one mean-value k-point, away from Γ, VASP relaxed seven starting distortions with PBEsol, in which none bound the hole, and then the likeliest of them with r²SCAN. In r²SCAN, at that k-point, the undistorted cell's highest filled orbital is 89% on Ge and 11% on Ba, counting only what lies within spheres about the atoms.", "No self-trapped hole was found. From the likeliest starting structure it spread too far to count as localised in both functionals, even when the forces that it exerts on the atoms were artificially increased. So the trapping energy is given as 0. A large polaron, wider than the cell, isn't ruled out.", "A starting distortion around a single atom was calculated for Ge, and for no other element. A lower state may have been missed, since the starting structures covered none of the two sites of Ba.", "The remaining notes are on the crystal's structure and ground state.", "At its size, the gap in r²SCAN is typically 20 to 40% too narrow, by our tests, and can be under half the real one."]}, "run_times": {"this_property": ["Our DFT code, r²SCAN single point (24 atoms, 18 k-points): 90 s on 4 vCPUs (AMD EPYC 7R43).", "Our DFT code, r²SCAN DFPT Γ-point phonons, permittivity and Born charges with their ground state (24 atoms, 36 k-points, further k-points of its own for the field's response): 10 min on 16 vCPUs (AMD EPYC)."]}}